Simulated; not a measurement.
{"formula": "TlSbS2", "space_group": "P-1", "property": "the band gap in the modified Becke–Johnson potential, a semilocal stand-in for a hybrid", "method": {"name": "the mBJ potential, starting from the crystal as relaxed in r²SCAN+rVV10", "program": "VASP 6.6.1", "run_in": "mBJ", "in_general": "Tran and Blaha's potential (2009) is made for gaps. It is self-consistent on the ground state's structure and magnetic order, without spin–orbit coupling. In our tests against measured gaps, it erred by 0.2 eV without bias for 29 common s–p semiconductors, where r²SCAN was 0.55 too low. mBJ averaged 0.7 too low for wide-gap insulators, 0.4 for empty d shells and 1.3 for copper(I). Open d shells can be far off. VASP gives the potential and its levels, and our own scripts find the band edges.", "caveats": ["The authors of mBJ fitted its two parameters to the measured band gaps of 23 solids, and this crystal may have been among them."]}, "values": {"band_gap_in_mBJ_in_eV": 1.7, "excess_of_the_least_direct_gap_over_the_band_gap_in_mBJ_in_eV": 0.03}, "structure": {"cell": {"a": 6.148, "b": 6.319, "c": 11.78, "alpha": 101.37, "beta": 97.6, "gamma": 104.03}, "sites": [["Tl", "2i", 0.0606, 0.3087, 0.1613], ["Tl", "2i", 0.3987, 0.7169, 0.5841], ["Sb", "2i", 0.095, 0.2168, 0.6556], ["Sb", "2i", 0.468, 0.7854, 0.0939], ["S", "2i", 0.0877, 0.1824, 0.4058], ["S", "2i", 0.1271, 0.2134, 0.8803], ["S", "2i", 0.4863, 0.8125, 0.8613], ["S", "2i", 0.499, 0.7795, 0.3251]], "relaxed_in": "r²SCAN+rVV10", "starting_structure": "a measured one from the Crystallography Open Database"}, "notes_on_the_results": {"notes": ["Band gap in mBJ, by VASP, on the structure that r²SCAN+rVV10 gave: 1.70 eV, indirect, from a point near k = (−0.44, 0.15, 0.14) to the zone-boundary point k = (0.5, 0, −0.5). At their nearest, the two edges' k-points lie 0.24 Å⁻¹ apart. The least direct gap is 1.73 eV, at a point near k = (−0.45, 0.11, 0.16). Here k is in the reciprocal axes of the conventional cell.", "The potential's strength c, which follows from the cell's mean of |∇ρ|/ρ, is 1.24. Becke and Johnson's own potential has c = 1.", "Band gap in r²SCAN+rVV10 itself, by our DFT code in the ground state: 1.50 eV, indirect, from a point near k = (−0.43, 0.15, 0.15) to a point near k = (−0.46, 0.06, 0.21)."]}, "run_times": {"this_calculation": ["VASP, mBJ ground state and band-edge search (16 atoms, 24 k-points): 13 min on 16 vCPUs (AMD EPYC)."]}}